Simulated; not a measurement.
{"formula": "Fr2Pu2O7", "space_group": "C2/m", "property": "orbital make-up of the electronic states", "method": {"name": "r²SCAN+U (U = 1 eV on Pu), with Löwdin's projections of the states", "program": "dft", "known_error": "We haven't tested it with a U on an f shell, and without a U another choice of orbitals often changes a share by 10 to 60% of itself, and typically moves a centre by 0.1 eV, or by 0.3 for an early metal's d and 0.7 for a metal's p."}, "notes": ["The DFT code projects the states on free atoms' orbitals, made orthogonal by Löwdin's method, and our own script averages over energy, so counts and shares are approximate.", "A shell's centre is the mean energy of the middle 80% of its filled states, over all its element's atoms, and its marks are the means around their 10% and 90% points. Its count includes its share of the bonds, so a formally empty shell has one too.", "What a shell has below the lowest energy that is counted, as in the 2s bands of N, O and F, is left out, so its count can be short.", "Energies are from the valence-band top, and states are counted down to −12 eV. A shell may have gaps between its marks, so its centre is a mean and needn't be a level. Weight in a distant band can pull a mark far out, and the centre too.", "The U lowers the filled states of the shell that it acts on and raises the empty ones, so these figures depend on its size.", "In reality the 5f states of Pu are much changed by spin–orbit coupling and by correlation, which are left out, so their figures are only a rough guide.", "The shares of the highest filled and the lowest empty state are means over any states that are degenerate with them. Those within 0.3 eV can differ, since a flatter band nearby can outweigh that state.", "The rest of the states lies in shells that aren't named, such as most elements' outer s, or in no orbital, as between the atoms. Most metals' empty p shells aren't projected on, so their neighbours' counts and shares take in part of that weight.", "The d shell of Pu is wide enough to take in part of the neighbours' states, so its weight in the filled states can be too high.", "The remaining notes are on the crystal's structure and ground state.", "Nearly all the compounds of Fr from which the hull is built are copies of like elements' compounds, so a missing competing phase is likelier than usual.", "With spin–orbit coupling a gap in r²SCAN+U is usually too narrow, so it needn't be nearer the real one than the gap without.", "r²SCAN+U can choose the wrong magnetic order, or give one to a crystal that really has none."], "caution": "The crystal's structure or ground state is in some doubt; see the notes after the results.", "structure": {"cell": {"a": 14.332, "b": 4.419, "c": 7.592, "beta": 114.28}, "sites": [["Fr", "4i", 0.405, 0, 0.6172], ["Pu", "4i", 0.1508, 0, 0.9917], ["O", "2a", 0, 0, 0], ["O", "4i", 0.093, 0, 0.7303], ["O", "4i", 0.2066, 0, 0.2528], ["O", "4i", 0.3124, 0, 0.0027]], "relaxed_in": "r²SCAN+U (U = 1 eV on Pu)", "starting_structure": "a guess, made by putting other elements into another crystal's structure, with its cell estimated from like compounds, by learned potentials and a fit to DFT's volumes"}, "values": {"filled_shells": {"Pu 6d": {"electrons_per_atom": 1.6, "centre_eV": -3.61, "lower_mark_eV": -5.5, "upper_mark_eV": -2.1}, "Pu 5f": {"electrons_per_atom": 4.7, "centre_eV": -2.15, "lower_mark_eV": -3.4, "upper_mark_eV": -0.6}, "O 2p": {"electrons_per_atom": 4.5, "centre_eV": -2.71, "lower_mark_eV": -4.2, "upper_mark_eV": -0.7}}, "shares_within_0.3_eV_of_the_valence_band_top_percent": {"O 2p": 54, "Pu 5f": 41, "Pu 6d": 1, "the rest": 4}, "shares_within_0.3_eV_of_the_conduction_band_bottom_percent": {"Pu 5f": 86, "O 2p": 11, "Pu 6d": 1, "the rest": 2}, "shares_of_the_highest_filled_state_percent": {"O 2p": 53, "Pu 5f": 42, "Pu 6d": 1, "the rest": 3}, "shares_of_the_lowest_empty_state_percent": {"Pu 5f": 88, "O 2p": 9, "Pu 6d": 1, "the rest": 2}}, "ground_state": {"method": "r²SCAN+U", "program": "dft", "energy_above_hull_meV_per_atom": 0, "magnetic_order": "antiferromagnetic"}, "notes_on_the_results": {"notes": ["The remaining notes are on the crystal's structure and ground state.", "The ground state's moments on plutonium are the spins alone, without the orbital moments that spin–orbit coupling brings. The real moments on plutonium, and their order, may be quite different, or they may vanish.", "An order of the f orbitals strains the crystal by up to 0.4% and shifts atoms by up to 0.03 Å, which is averaged out in the structure that is given.", "The electrons with a U may settle in several states, and this is the lowest that a search found in this cell."]}, "run_times": {"this_property": ["r²SCAN+U single point with density of states (22 atoms, 72 k-points, 520-point k-mesh for the density of states, spin-polarised): 4.1 min on 16 vCPUs (Intel Xeon)."]}}